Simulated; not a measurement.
{"formula": "GeSeS", "space_group": "P2_1/c", "property": "point defect", "of": {"defect": "N on S's site"}, "method": {"name": "r²SCAN+rVV10 supercell at one k-point, searched from several starting structures in PBEsol, corrected for its size, and set against HSE06's band edges", "program": "VASP 6.6.1, with our DFT code for the band edges and the permittivity, and pydefect 0.10.1 for the correction", "known_error": "Twenty-four acceptors' levels were 0.26 eV from measured ones on average, and mostly too deep; formation energies were 0.5 eV off for Schottky and Frenkel pairs, nearly all in halides, and a like calculation of neutral oxygen vacancies was 0.8 eV off."}, "notes": ["Charges from +1 to −1 were calculated, in a supercell of 48 atoms whose images lie 11.5 Å apart. There, at one mean-value k-point, away from Γ, VASP relaxed twelve defect structures with PBEsol, and then, with r²SCAN+rVV10, the best at each charge that the defect held. A relaxation stops, often at its first step in the second functional, once it is predicted to gain under 4 meV more in the first or 8 meV in the second, and that gain is counted. One that runs out of steps may have up to 50 meV left. The size correction (after Kumagai and Oba) uses a static permittivity of 5.7 to 8.2 by axis.", "N₂ is taken as no richer than at 1000 K and 1 bar, and all else is at 0 K.", "The remaining notes are on the crystal's structure and ground state.", "The gap in r²SCAN+rVV10 is typically 20 to 30% too narrow, by our tests."], "caution": "Some of these results are doubtful; see the notes after them.", "values": {"host_band_gap_eV": 2.61, "stable_charges": [1, 0, -1], "transition_levels": [{"charges": "+1/0", "above_valence_band_eV": 0.4, "below_conduction_band_eV": 2.21}, {"charges": "0/-1", "above_valence_band_eV": 0.9, "below_conduction_band_eV": 1.71}], "formation_energy_with_fermi_level_at_valence_band_top_eV": {"+1": 2.57, "0": 2.98, "-1": 3.87}, "formation_energy_with_fermi_level_in_mid_gap_eV": 2.57, "growth_for_these_energies": {"favours_the_defect": "most", "chemical_potentials_from_elements_at_0_K_eV": {"N": -1.03, "S": -0.57}, "in_equilibrium_with": ["the phases into which the crystal would decompose, in its place", "N₂ gas at 1000 K and 1 bar", "solid GeS₂ from the Materials Project", "solid GeSe₂ from the Materials Project", "solid GeSe from Alexandria"]}, "unpaired_electrons": {"+1": 0, "0": 1, "-1": 0}, "capture_of_a_carrier": {"charge_before": 0, "captures": "electron", "zero_phonon_line_eV": 1.71, "relaxation_energy_eV": 0.4, "mean_phonon_energy_meV": 39, "huang_rhys_factor": 10.3, "classical_barrier_to_nonradiative_capture_eV": 1.09, "emission_peak_if_radiative_eV": 1.32, "emission_width_at_300_K_eV": 0.37}}, "structure": {"cell": {"a": 6.207, "b": 8.434, "c": 5.989, "beta": 99.86}, "sites": [["Ge", "4e", 0.1269, 0.1388, 0.1275], ["Se", "4e", 0.2529, 0.6076, 0.5073], ["S", "4e", 0.2533, 0.1385, 0.4985]], "relaxed_in": "r²SCAN+rVV10", "starting_structure": "a calculated one, made by putting other elements into a structure from the Materials Project or the Crystallography Open Database and relaxing it with the learned potential PET-OMat"}, "ground_state": {"method": "r²SCAN+rVV10", "program": "our DFT code", "energy_above_hull_meV_per_atom": 7, "magnetic_order": "none"}, "notes_on_the_results": {"notes": ["Aligned by the mean electrostatic potential, HSE06's valence-band top lies 0.32 eV below r²SCAN+rVV10's, and its conduction-band bottom 0.32 eV above r²SCAN+rVV10's, whose gap is 1.97 eV with the supercell's settings. Unless it is said below, a deep level stays put while those edges move, so its depth changes by that edge's shift.", "At a charge of −1, it has 2 Ge at 1.79 Å, where S had 2 Ge at 2.23 Å, and lies 0.3 Å off the site. At a charge of 0, with one unpaired electron and 71% of the atoms' spin on one N, it has 2 Ge at 1.85 Å, where S had 2 Ge at 2.23 Å, and lies 0.5 Å off the site. At a charge of +1, it has 1 Se at 1.88 Å and 2 Ge at 1.91 to 1.95 Å, where S had 2 Ge at 2.23 Å, and lies 0.5 Å off the site, and one Se atom has moved 1.9 Å towards the defect's site.", "These energies put the crystal 7 meV per atom above its competing phases of other formulas, which is within the functional's error, so it is taken as level with them, which narrows the chemical potentials' range or fixes them.", "At a charge of 0 the defect can capture an electron from the conduction-band bottom, which frees 1.71 eV. The atoms then move, by 2.7 amu^½ Å in mass-weighted distance, and give 0.40 eV to phonons, so the emission peaks at 1.32 eV. Of that relaxation, 0.08 eV is the correction for the cell's size, mostly for the ions' polarisation beyond it. The motion and its forces are only those within the cell. By the forces that set off that motion, the phonons' mean energy is 39 meV, and so the Huang–Rhys factor is 10. That makes the band 0.29 eV wide at half its height in the cold, and 0.37 eV at 300 K. The two states' parabolas cross 1.1 eV up, which is the classical barrier to capture without light. Any error in HSE06's gap passes into these energies. Stiff modes rule the phonons' mean energy, so the Huang–Rhys factor is a lower bound. In our tests in GaN, this method's emission peaks were 0.15 to 0.9 eV too low.", "Only the nearest neighbours are listed, so longer bonds may be left out. HSE06 often makes so wide a gap too narrow, by a few tenths of an eV or, in the widest, by over 2 eV, so levels may lie further from one edge or both than is given, and one just inside the true gap may be missed. The edges' error also passes into the formation energies of charged states, and of those with a shallow or localised carrier."]}, "run_times": {"this_property": ["Our DFT code, r²SCAN single point, 2 runs (12 atoms): 9 s (36 k-points) and 17 s (126 k-points) on 4 vCPUs (AMD EPYC).", "Our DFT code, r²SCAN single point with band energies, 2 runs (12 atoms, 36 k-points): 8 s (bands at 56 k-points) and 12 s (bands at 95 k-points) on 16 vCPUs (AMD EPYC).", "Our DFT code, r²SCAN single point with band energies, 3 runs (12 atoms): from 13 s (36 k-points, bands at 30 k-points) to 17 s (60 k-points, bands at 4 k-points) on 4 vCPUs (AMD EPYC), summing to 46 s.", "Our DFT code, HSE06 single point with band energies (12 atoms, 45 k-points, bands at 6 k-points): 2.6 min on 16 vCPUs (AMD EPYC).", "Our DFT code, r²SCAN DFPT Γ-point phonons, permittivity and Born charges with their ground state (12 atoms, 60 k-points, further k-points of its own for the field's response): 53 s on 16 vCPUs (AMD EPYC).", "pydefect, finite-size charge corrections, 13 runs: 2 to 3 s each on 4 vCPUs (AMD EPYC), summing to 30 s.", "Its runs, timed or not, include those on the perfect crystal, and any on an element, but not those behind its hull of competing phases."]}}